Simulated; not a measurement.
{"formula": "MoS2", "space_group": "P6_3/mmc", "property": "point defect", "of": {"defect": "interstitial S"}, "method": {"name": "HSE06 supercell at one k-point, with the atoms relaxed from where r²SCAN+rVV10 left them after a search in PBEsol, and corrected for its size, with r²SCAN+rVV10's changes of energy in a larger supercell of 114 atoms", "program": "VASP 6.6.1, with our DFT code for the band gap and the permittivities, and pydefect 0.10.1 for the correction", "known_error": "This sort of defect wasn't checked systematically, but donors' levels deeper than 0.1 eV were 0.3 eV from measured ones on average, and anion vacancies' 0.5 eV; those tests had no larger supercell and no relaxation in the hybrid."}, "notes": ["Charges from 0 to −2 were calculated, in a supercell of 54 atoms whose images lie 9.5 Å apart. There, at one mean-value k-point, away from Γ, VASP relaxed 13 defect structures with PBEsol, and then, with r²SCAN+rVV10, the best at each charge that the defect held. A relaxation stops, often at its first step in the second functional, once it is predicted to gain under 4 meV more in the first or 8 meV in the second, and that gain is counted. One that runs out of steps may have up to 50 meV left. The size correction (after Kumagai and Oba) uses a static permittivity of 5.6 to 14.8 by axis.", "Only the nearest neighbours are listed, so longer bonds may be left out."], "caution": "Some of these results are doubtful; see the notes after them.", "structure": {"cell": {"a": 3.176, "c": 12.514}, "sites": [["Mo", "2b", 0, 0, 0.25], ["S", "4f", "1/3", "2/3", 0.1258]], "relaxed_in": "r²SCAN+rVV10", "starting_structure": "a calculated one from the Materials Project"}, "values": {"host_band_gap_eV": 1.35, "stable_charges": [0], "further_charges_may_be_stable": true, "transition_levels": []}, "ground_state": {"method": "r²SCAN+rVV10", "program": "our DFT code", "energy_above_hull_meV_per_atom": 5, "magnetic_order": "none"}, "notes_on_the_results": {"notes": ["The perfect crystal gains by a distortion that a defect or a carrier set off in another calculation, so it is probably unstable at 0 K, and these numbers are for the undistorted form.", "VASP then relaxed the perfect cell and three of the defect's structures in HSE06, on the same lattice but without dispersion forces. The perfect cell's atoms moved by up to 0.02 Å, which gained 0.19 eV, and the defect's structures were given the same moves beforehand. The valence-band top is the perfect cell's highest level, moved by r²SCAN's step from its k-point to the true top. The gap of 1.35 eV is HSE06's by our DFT code on r²SCAN's structure, less the 0.09 eV by which relaxing narrowed it at the cell's k-point.", "With r²SCAN+rVV10, VASP also relaxed the states that are stable or nearly so in a larger supercell, of 114 atoms whose images lie 13.8 Å apart, and corrected them likewise. That changed their energies by −0.02 eV at 0 and +0.03 eV at −1. HSE06 wasn't run in that cell, and its energies at those charges are given the same changes.", "The defect is neutral at every Fermi level, with no level found in the gap. No positive state was found to be stable in the gap. No negative state was found to be stable in the gap (though the crossing (0/−1) lies only 0.09 eV inside the conduction band).", "Counting from the valence-band top, the study from r²SCAN+rVV10's energies, in HSE06's gap of 1.44 eV on r²SCAN's structure, has no level in the gap.", "At a charge of 0, it has 2 S at 2.02 to 2.25 Å.", "The defect's own relaxation in HSE06 gained 0.02 eV at 0, 0.16 eV at −1 and 0.01 eV at −2.", "At a charge of 0, −1 and −2 at least one starting structure didn't settle, or rearranged the whole cell, and is left out. No run was made at a positive charge, since the search stops where PBEsol shows no level of the defect's own for more holes, so such a state isn't ruled out.", "The remaining notes are on the crystal's structure and ground state.", "The crystal lies 5 meV per atom above another structure of this formula, a measured one (COD 1531960) in space group P6_3/mmc too but with its atoms arranged differently.", "At its size, the gap in r²SCAN+rVV10 is typically 20 to 40% too narrow, by our tests, and can be under half the real one."]}, "run_times": {"this_property": ["Our DFT code, r²SCAN single point, 2 runs (6 atoms): 3 s (98 k-points) and 3 s (432 k-points) on 4 vCPUs.", "Our DFT code, r²SCAN single point with band energies, 4 runs (6 atoms): from 3 s (98 k-points, bands at 6 k-points) to 6 s (243 k-points, bands at 4 k-points) on 4 vCPUs, summing to 18 s.", "Our DFT code, HSE06 single point with band energies (6 atoms, 243 k-points, bands at 3 k-points): 27 s on 16 vCPUs (AMD EPYC).", "Our DFT code, r²SCAN DFPT Γ-point phonons, permittivity and Born charges with their ground state (6 atoms, 243 k-points, 243-point k-mesh for the density and further k-points of its own for the field's response): 13 s on 16 vCPUs (AMD EPYC).", "pydefect, finite-size charge corrections, 11 runs: 2 to 4 s each on 4 vCPUs, summing to 33 s.", "Its runs, timed or not, include those on the perfect crystal, and the semilocal search for the defect's structures."]}}